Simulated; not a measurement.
{"formula": "GdCr3(BO3)4", "space_group": "R32", "property": "dielectric response", "method": {"name": "r²SCAN+U (U = 1 eV on Cr) finite displacements for the vibrations and the Born charges, by forces and Berry phases, and HSE06 perturbation theory for the electronic permittivity, at 0 K, in its magnetic order", "program": "dft", "known_error": "In our tests of this method on magnetic insulators in which HSE06 gave a value, most of them with a U, the electronic permittivity was typically 5% from the measured one (12 crystals, whose mean errors reached 10%), and the static one typically 7% (15, many measured at room temperature, whose mean errors reached 21%)."}, "notes": ["Perturbation theory here doesn't take r²SCAN with spin, so the electronic permittivity is HSE06's, on the same structure.", "The indices and the reflectance, at normal incidence, hold well below the gap and above the vibrations, and the polarisability is by Clausius and Mossotti's relation. A single permittivity is a mean over directions, and the single index and the reflectance follow from the mean electronic permittivity. The principal indices are listed lowest first, and the birefringence is their spread.", "Tensors have x along a and y in the plane of a and b, and a Born tensor is that of the atom at its site's listed position, with a row for each direction of the field. An element's sites are numbered in the structure's order.", "The listed frequencies are harmonic, at Γ and transverse, with each degenerate set given once. Stability away from Γ wasn't calculated.", "The static permittivity is for a cell that keeps its shape, so it leaves out any part from a piezoelectric strain.", "The remaining notes are on the crystal's structure and ground state.", "In our tests on oxides, the gap in r²SCAN with a U missed measured ones by 0.5 eV on average, and was about as often too wide as too narrow.", "r²SCAN+U can choose the wrong magnetic order, or give one to a crystal that really has none."], "structure": {"cell": {"a": 9.497, "c": 7.505}, "sites": [["Gd", "3a", 0, 0, 0], ["Cr", "9d", 0.4448, 0, 0], ["B", "3b", 0, 0, 0.5], ["B", "9e", 0.5567, 0, 0.5], ["O", "9e", 0.145, 0, 0.5], ["O", "9e", 0.4112, 0, 0.5], ["O", "18f", 0.0289, 0.8139, 0.1832]], "relaxed_in": "r²SCAN+U (U = 1 eV on Cr)", "starting_structure": "a calculated one from the Materials Project"}, "values": {"static_permittivity": 10.5, "electronic_permittivity": 3.72, "ionic_permittivity": 6.79, "refractive_index": 1.93, "principal_refractive_indices": [1.87, 1.959, 1.959], "birefringence": 0.089, "reflectance_below_the_gap": 0.101, "electronic_polarisability_Å3_per_formula_unit": 22.2, "static_permittivity_tensor": [[9.99, 0, 0], [0, 9.99, 0], [0, 0, 11.6]], "electronic_permittivity_tensor": [[3.84, 0, 0], [0, 3.84, 0], [0, 0, 3.5]], "born_charges_e": [{"site": "Gd", "mean": 4.01, "tensor": [[4.0, 0, 0], [0, 4.0, 0], [0, 0, 4.03]]}, {"site": "Cr", "mean": 3.36, "tensor": [[3.28, 0, 0], [0, 3.15, 0.03], [0, -0.01, 3.64]]}, {"site": "B1", "mean": 2.62, "tensor": [[3.56, 0, 0], [0, 3.56, 0], [0, 0, 0.72]]}, {"site": "B2", "mean": 2.45, "tensor": [[3.1, 0, 0], [0, 3.26, 0.06], [0, 0.21, 1.0]]}, {"site": "O1", "mean": -1.99, "tensor": [[-3.1, 0, 0], [0, -1.34, -0.53], [0, -0.44, -1.52]]}, {"site": "O2", "mean": -1.99, "tensor": [[-2.95, 0, 0], [0, -1.51, -0.35], [0, -0.36, -1.51]]}, {"site": "O3", "mean": -2.02, "tensor": [[-2.07, -0.58, -0.67], [-0.54, -2.39, -0.04], [-0.63, -0.09, -1.6]]}], "infrared_active_frequencies_cm-1": [63, 92, 195, 200, 215, 216, 256, 259, 280, 290, 311, 328, 342, 368, 412, 437, 439, 471, 479, 600, 649, 660, 679, 686, 733, 744, 989, 1214, 1236, 1314, 1331], "permittivity_that_each_adds": [1.45, 1.6, 0.05, 0.0, 0.0, 0.0, 0.23, 0.04, 0.05, 0.3, 0.0, 0.25, 0.12, 0.0, 0.07, 0.28, 0.17, 1.07, 0.01, 0.0, 0.0, 0.0, 0.26, 0.04, 0.01, 0.04, 0.0, 0.51, 0.0, 0.01, 0.21], "other_optical_frequencies_cm-1": [212, 338, 507, 650, 980, 1005, 1232], "highest_polar_longitudinal_frequency_cm-1": 1449}, "measured": ["Measured: highest zone-centre phonon 1325 cm⁻¹ (powder, IR absorption in KBr)."], "ground_state": {"method": "r²SCAN+U", "program": "dft", "energy_above_hull_meV_per_atom": 9, "magnetic_order": "ferromagnetic"}, "notes_on_the_results": {"notes": ["Of the 6.79 that the ions add to the mean permittivity, 1.60 comes from the vibration at 92 cm⁻¹ (kinetic energy 58% Gd, 25% O and 14% Cr), 1.45 from that at 63 cm⁻¹ (47% Gd, 39% O and 11% Cr) and 1.07 from that at 471 cm⁻¹ (52% O and 43% Cr). The polar vibrations' mean frequency, weighted by what each adds and taken over inverse squares, is 108 cm⁻¹.", "The lowest optical vibration's kinetic energy is 47% Gd, 39% O and 11% Cr, and the highest one's 73% B and 27% O.", "For comparison, the crystal was relaxed again and calculated wholly in PBEsol, with a U of 2.8 eV on Cr. Its volume there is 0.6% smaller. Its gap on the k-mesh is then 2.18 eV. That gives a mean electronic permittivity of 4.46 and a static one of 11.6, with the lowest vibration at 62 cm⁻¹. That relaxation, and any run in PBEsol with phonons or Berry phases, count in this record's times, but not in its values."]}, "run_times": {"this_property": ["r²SCAN+U finite-difference Γ-point phonons with their ground state (20 atoms, 54 k-points, spin-polarised): 2.5 min on 16 vCPUs (AMD EPYC).", "r²SCAN+U single point with Berry-phase polarisation, 9 runs (20 atoms, 4×4×4 k-mesh, spin-polarised): 19 to 30 s each on 4 vCPUs (AMD EPYC), summing to 4.2 min.", "r²SCAN+U single point with Berry-phase polarisation, 16 runs (20 atoms, 4×4×4 k-mesh, spin-polarised): 10 to 21 s each on 16 vCPUs, summing to 4.3 min.", "HSE06 single point (20 atoms, 3×3×3 k-mesh, spin-polarised): 24 s on 16 vCPUs (AMD EPYC).", "HSE06 DFPT permittivity and Born charges with their ground state (20 atoms, 3×3×3 k-mesh, further k-points of its own for the field's response, spin-polarised): 2.0 min on 32 vCPUs (AMD EPYC).", "PBEsol+U single point, 2 runs (20 atoms, spin-polarised): 9 s (54 k-points) and 31 s (6×6×6 k-mesh) on 4 vCPUs (AMD EPYC).", "PBEsol+U relaxation (20 atoms, 54 k-points, spin-polarised, 6 steps): 25 s on 4 vCPUs (AMD EPYC).", "PBEsol+U single point with band energies, 2 runs (20 atoms, 6×6×6 k-mesh, spin-polarised): 13 s (bands at 25 k-points) and 18 s (bands at 63 k-points) on 16 vCPUs (AMD EPYC).", "PBEsol+U DFPT Γ-point phonons, permittivity and Born charges with their ground state (20 atoms, 100 k-points, further k-points of its own for the field's response, spin-polarised): 1.9 min on 16 vCPUs (AMD EPYC).", "Together these used 4.0 vCPU-hours."]}}